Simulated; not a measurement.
{"formula": "Nb2O2(Se2O5)(SeO3)2", "space_group": "Pc", "property": "point defect", "of": {"defect": "interstitial O"}, "method": {"name": "r²SCAN supercell at one k-point, searched from several starting structures in PBEsol, corrected for its size, and set against HSE06's band edges", "program": "VASP 6.6.1, with our DFT code for the band edges and the permittivity, and pydefect 0.10.1 for the correction"}, "notes": ["Charges from 0 to −2 were calculated, in a supercell of 76 atoms whose images lie 10.1 Å apart. There, at one mean-value k-point, away from Γ, VASP relaxed nine defect structures with PBEsol, and then, with r²SCAN, the best at each charge that the defect held. A relaxation stops, often at its first step in the second functional, once it is predicted to gain under 4 meV more in the first or 8 meV in the second, and that gain is counted. One that runs out of steps may have up to 50 meV left. The size correction (after Kumagai and Oba) uses a static permittivity of 12.0 to 19.3 by axis.", "Only its likeliest places were calculated, so a lower one may have been missed. Only the nearest neighbours are listed, so longer bonds may be left out. In such a compound of Nb, HSE06's gap may be too wide as well as too narrow, and the levels' depths err with it. The edges' error also passes into the formation energies of charged states, and of those with a shallow or localised carrier.", "The remaining notes are on the crystal's structure and ground state.", "The gap in r²SCAN is typically 20 to 30% too narrow, by our tests."], "values": {"host_band_gap_eV": 3.71, "stable_charges": [0, -2], "further_charges_may_be_stable": true, "transition_levels": [{"charges": "0/-2", "above_valence_band_eV": 2.15, "below_conduction_band_eV": 1.56}], "formation_energy_with_fermi_level_at_valence_band_top_eV": {"0": 1.81, "-2": 6.12}, "formation_energy_with_fermi_level_in_mid_gap_eV": 1.81, "growth_for_these_energies": {"favours_the_defect": "most", "chemical_potentials_from_elements_at_0_K_eV": {"O": -1.1}, "in_equilibrium_with": ["O₂ gas at 1000 K and 1 bar"]}, "opposite_growth": {"chemical_potentials_from_elements_at_0_K_eV": {"O": -1.11}, "in_equilibrium_with": ["elemental Se", "solid Nb₂O₅ from the Materials Project"], "adds_to_formation_energy_eV": 0.01}}, "structure": {"cell": {"a": 11.461, "b": 6.724, "c": 7.59, "beta": 108.95}, "sites": [["Nb", "2a", 0, 0.0043, 0], ["Nb", "2a", 0.3496, 0.4932, 0.8893], ["Se", "2a", 0.0126, 0.4442, 0.7393], ["Se", "2a", 0.336, 0.0567, 0.1524], ["Se", "2a", 0.6613, 0.4824, 0.4333], ["Se", "2a", 0.6739, 0.0709, 0.7794], ["O", "2a", 0.0034, 0.0781, 0.2282], ["O", "2a", 0.011, 0.2871, 0.5592], ["O", "2a", 0.168, 0.4784, 0.8323], ["O", "2a", 0.1828, 0.0144, 0.0538], ["O", "2a", 0.3327, 0.2156, 0.3279], ["O", "2a", 0.3552, 0.4212, 0.6647], ["O", "2a", 0.3595, 0.2133, 0.9899], ["O", "2a", 0.5305, 0.4727, 0.5034], ["O", "2a", 0.5879, 0.0995, 0.3288], ["O", "2a", 0.6775, 0.246, 0.964], ["O", "2a", 0.7669, 0.4157, 0.626], ["O", "2a", 0.8205, 0.0212, 0.3891], ["O", "2a", 0.9921, 0.287, 0.9028]], "relaxed_in": "r²SCAN", "starting_structure": "a calculated one from the Materials Project"}, "ground_state": {"method": "r²SCAN", "program": "our DFT code", "energy_above_hull_meV_per_atom": 0, "magnetic_order": "none"}, "notes_on_the_results": {"notes": ["Aligned by the mean electrostatic potential, HSE06's valence-band top lies 0.57 eV below r²SCAN's, and its conduction-band bottom 0.34 eV above r²SCAN's, whose gap is 2.80 eV with the supercell's settings. Unless it is said below, a deep level stays put while those edges move, so its depth changes by that edge's shift.", "The level (0/−2) takes more than one electron at once (negative U), and there the charge −1 lies 0.48 eV higher with its hole self-trapped (and its self-interaction taken out).", "At a charge of −2, it has 1 Se at 1.62 Å. At a charge of 0, it has 1 Se at 1.59 Å.", "From its element at 0 K, whatever else that would form, it costs 1.10 eV less.", "The following capture's numbers are only for information, and aren't settled, since one of its two states is never stable. At a charge of −1 the defect can capture an electron from the conduction-band bottom, which frees 2.04 eV. The atoms then move, by 3.9 amu^½ Å in mass-weighted distance, and give 1.06 eV to phonons, so the emission peaks at 0.98 eV. Of that relaxation, 0.34 eV is the correction for the cell's size, mostly for the ions' polarisation beyond it. The motion and its forces are only those within the cell. By the forces that set off that motion, the phonons' mean energy is 64 meV, and so the Huang–Rhys factor is 17. That makes the band 0.61 eV wide at half its height in the cold, and 0.67 eV at 300 K. The two states' parabolas cross 0.23 eV up, which is the classical barrier to capture without light. Any error in HSE06's gap passes into these energies. This capture is at the level (−1/−2), 1.67 eV above the valence-band top and 2.04 eV below the conduction-band bottom. That isn't among the levels above, since the state at a charge of −1 misses being stable by 0.48 eV where it comes nearest. In that state the hole traps itself. 31% of its orbital is on one O, with 22% on one Se, 21% in all on two more O and 9% on one Nb, up to 5.3 Å away. The first O's bond to Se, of 1.62 Å, lengthens by 0.02 Å.", "No run was made at a positive charge, since the search stops where PBEsol shows no level of the defect's own for more holes, so such a state isn't ruled out.", "With the Fermi level at the valence-band top, the formation energy is 4.44 eV at a charge of −1. By these runs that charge is never stable.", "O₂ is taken as no richer than at 1000 K and 1 bar, and all else is at 0 K. With the Fermi level less than 0.66 eV below the conduction-band bottom its energy is below zero, so it would form until it had pushed the Fermi level back."], "on_the_method": {"known_error": "This sort of defect wasn't checked systematically, but donors' levels deeper than 0.1 eV were 0.4 eV from measured ones on average, and anion vacancies' 0.6 eV; formation energies were 0.5 eV off for Schottky and Frenkel pairs, nearly all in halides, and a like calculation of neutral oxygen vacancies was 0.8 eV off."}}, "run_times": {"this_property": ["Our DFT code, r²SCAN single point (38 atoms, 18 k-points): 18 s on 4 vCPUs (AMD EPYC).", "Our DFT code, HSE06 single point with band energies (38 atoms, 18 k-points, bands at 1 k-point): 8.9 min on 16 vCPUs (Intel Xeon).", "Our DFT code, r²SCAN single point with band energies (38 atoms, 36 k-points, bands at 4 k-points): 10 s on 16 vCPUs (AMD EPYC).", "Our DFT code, r²SCAN DFPT Γ-point phonons, permittivity and Born charges with their ground state (38 atoms, 24 k-points, further k-points of its own for the field's response): 11 s on one H100 GPU.", "pydefect, finite-size charge corrections, 11 runs: 2 to 3 s each on 4 vCPUs, summing to 24 s.", "Its runs, timed or not, include those on the perfect crystal, and any on an element, but not those behind its hull of competing phases."]}}